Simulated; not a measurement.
{"formula": "BaIn2Te4", "space_group": "Cccm", "property": "relaxed structure and formation energy", "method": {"name": "r²SCAN+rVV10", "program": "dft", "known_error": "On compounds with a large volume per atom in our tests, it missed measured formation enthalpies by 0.06 eV per atom and volumes by 1.7% on average. Its competing phases and elements may have used any of our builds. Put on one zero, their energies agreed within 0.13 meV per atom in nine of ten, but about one magnetic run in fifty ended in another state."}, "notes": ["A learned potential took the relaxation's first steps, and DFT finished it. No distortion of lower symmetry was looked for, except any that an order of spins or orbitals brings, so the crystal may be unstable against one.", "The values with spin–orbit coupling rest on a further run, with no atom moved. All the others leave it out.", "The hull is built from a list of measured and predicted phases of these elements, in the same method. Most of those were relaxed by a learned potential and then loosely by DFT, which in a few left the potential's cell as it was.", "A label such as Te1 counts that element's sites, in the structure's order.", "The formation energy is relative to bcc Ba, fcc In and trigonal Te.", "The gap in r²SCAN+rVV10 is typically 20 to 30% too narrow, by our tests.", "With spin–orbit coupling a gap in r²SCAN+rVV10 is usually too narrow, so it needn't be nearer the real one than the gap without."], "values": {"formation_energy_eV_per_atom": -0.959, "energy_above_hull_meV_per_atom": 0, "cohesive_energy_eV_per_atom": 3.46, "band_gap_eV": 1.25, "gap_is_direct": false, "least_direct_gap_eV": 1.4, "density_g_per_cm3": 5.51, "volume_Å3_per_atom": 37.76, "magnetic_order": "none", "formation_energy_with_spin_orbit_eV_per_atom": -0.954, "band_gap_with_spin_orbit_eV": 1.05, "least_direct_gap_with_spin_orbit_eV": 1.32, "dimensions_of_bonding": 3, "is_polar": false, "nearest_neighbours_Å": {"In–Te": 2.79, "Ba–Te": 3.59}, "neighbours": {"Ba": "8 Te (4 at 3.59 and 4 at 3.62 Å)", "In": "4 Te (1 at 2.79, 2 at 2.82 and 1 at 2.85 Å) [InTe₄ tetrahedron, angles 100 to 118°]", "Te1": "2 In at 2.82 Å (79° apart) and 2 Ba at 3.62 Å", "Te2": "2 In at 2.79 and 2.85 Å (80° apart) and 2 Ba at 3.59 Å"}, "shortest_distances_of_other_pairs_Å": {"In–In": 3.57}, "lowest_mixture_of_other_formulas": [{"formula": "In2Te3", "space_group": "Cc", "share_of_atoms": 0.714, "formation_energy_eV_per_atom": -0.42, "structure_is_from": "our own calculations"}, {"formula": "BaTe", "space_group": "Fm-3m", "share_of_atoms": 0.286, "formation_energy_eV_per_atom": -2.114, "structure_is_from": "the Materials Project"}], "energy_above_that_mixture_meV_per_atom": -56}, "structure": {"cell": {"a": 7.177, "b": 12.089, "c": 12.185}, "sites": [["Ba", "4a", 0, 0, 0.25], ["In", "8l", 0.0017, 0.2611, 0], ["Te", "8k", 0.25, 0.25, 0.1787], ["Te", "8l", 0.2343, 0.9284, 0]], "relaxed_in": "r²SCAN+rVV10", "before_relaxation": {"source": "a calculated one from the Materials Project", "space_group": "Cccm", "cell": {"a": 7.235, "b": 12.277, "c": 12.376}, "sites": [["Ba", "4a", 0, 0, 0.25], ["In", "8l", 0.0016, 0.2617, 0], ["Te", "8k", 0.25, 0.25, 0.1756], ["Te", "8l", 0.2325, 0.9255, 0]]}}, "notes_on_the_results": {"notes": ["Through its 8 Te, Ba shares edges with 2 Ba and 4 In, and corners with 4 Ba and 8 In. Through its 4 Te, In shares edges with 2 Ba and 2 In, and corners with 4 Ba.", "Another structure of this formula, one built by analogy with a form of BaAl₂Te₄, in space group P4/nbm, lies 1 meV per atom above the crystal, which counts as a tie, and has nearly the same volume.", "The relaxed crystal is itself among the listed phases, one from the Materials Project, and the Materials Project or the COD lists a sample in its space group.", "No moments survive from a start with parallel spins.", "The band gap is indirect, from a point near k = (0, 0, 0.39) to the zone-boundary point k = (0, 1, 0). The least direct gap lies at the zone-boundary point k = (0, 1, 0). Here k is in the reciprocal axes of the conventional cell."]}, "run_times": {"relaxation_and_ground_state": ["r²SCAN+rVV10 single point, 2 runs (14 atoms): 16 s (18 k-points) and 17 s (16 k-points, spin-polarised) on 4 vCPUs.", "r²SCAN+rVV10 relaxation, 2 runs (14 atoms): 22 s (81 k-points, 2 steps) and 23 s (16 k-points, 6 steps) on 4 vCPUs.", "r²SCAN+rVV10 single point with band energies, 3 runs (14 atoms, 16 k-points): from 12 s (bands at 17 k-points) to 34 s (bands at 44 k-points) on 4 vCPUs, summing to 63 s.", "r²SCAN+rVV10+SOC single point with band energies (14 atoms, 18 k-points, bands at 13 k-points): 50 s on 4 vCPUs (Intel Xeon 6975P-C).", "r²SCAN+rVV10+SOC single point with band energies (14 atoms, 18 k-points, with a search for the band edges over many further k-points): 4 s on one H100 GPU.", "Together these used 13 vCPU-minutes and 4 s of an H100."]}}